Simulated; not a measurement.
{"title": "A matched pair for the selective deposition of HfO₂: Hf(NMe₂)₄, with Si(nPr)(OMe)₃ as the inhibitor, on Ru(0001) and on HfO₂", "precursor": "Hf(NMe₂)₄ [tetrakis(dimethylamido)hafnium]", "inhibitor": "Si(nPr)(OMe)₃ [trimethoxy(propyl)silane]", "co-reactant": "H₂O [water]", "series": ["Selective deposition: Hf(NMe₂)₄ [tetrakis(dimethylamido)hafnium], after Si(nPr)(OMe)₃ [trimethoxy(propyl)silane], on two surfaces. The first is each member in turn, and the second is amorphous HfO₂ with 6.7 OH per nm²", "Selective deposition: each precursor, after Si(nPr)(OMe)₃ [trimethoxy(propyl)silane], on two surfaces. The first is bare Ru(0001), and the second is amorphous HfO₂ with 6.7 OH per nm²", "Selective deposition: Hf(NMe₂)₄ [tetrakis(dimethylamido)hafnium], after each inhibitor, on two surfaces. The first is bare Ru(0001), and the second is amorphous HfO₂ with 6.7 OH per nm²"], "method": "Plane-wave PAW DFT, on periodic slabs. Learned potentials quenched any glass and proposed the poses and paths, and r²SCAN+rVV10 refined the lowest, so it gives the structures, bond lengths and charges. The other functionals' energies are single points on those structures, with hybrids only where the slab has a gap. A lower pose or path may exist, and only a few sorts of first reaction were searched. On a layer those were up to three sorts at what is left of the surface, and one attack on the inhibitor.", "known_errors": "Such calculations failed our test of whether they predict a measured selectivity. A kinetic rule, which we fixed beforehand, turned their energies into a call of growth on one surface, on the other, or with no selectivity. It was right for 22 of 50 published cases (44%), where always saying “no selectivity” is right for 25. Of the 25 selective cases it got 6 and had 3 backwards, and it called 9 of the other 25 selective. Where all the functionals agreed it was right for 19 of 38. On 24 further cases it got 11, as does that same guess. This tests the slabs, the energies and that rule together, and says nothing of any one energy's accuracy. The simpler comparisons of rates that are given here weren't tested themselves, and neither they nor the methods' agreement should be read as a forecast of whether or where a film grows. Each surface is one small, ideal patch, which is taken to stay as it is. A rate is that of the most reactive site that was found, however scarce, so a face with few such sites can seem as reactive as one with many. Steps, grain boundaries, dirt, later reactions, the precursor's decomposition in the gas and the growth of nuclei are left out, so a ratio of first steps' rates isn't a film's selectivity. This method's transition states missed our check against measurements: r²SCAN+rVV10 put 18 of 19, mostly of small molecules on silicon and metals, lower against the gas than experiments do, and was off by 0.38 eV on average (76% of their mean size, or 3.7 decades in a rate at 250 °C), and rev-vdW-DF2 by 0.30 eV (59%). A second check judged r²SCAN+rVV10's mean errors by pass marks that we fixed beforehand. Its measurements are mostly of small molecules, and its desorptions mostly of weakly bound ones, near 200 K. The 55 free-energy barriers to desorption from metals were 22% off, mostly too high, which passes, but is no better than guessing one value for all (rev-vdW-DF2 was 30% off, mostly too low, and misses). Without Au and Ag r²SCAN+rVV10's error is 32%, which would miss. The 31 on bare oxides and graphite were 18% off, which passes (rev-vdW-DF2 was 29% off, and misses). The 20 prefactors of desorption were 1.5 decades off, mostly too high, which only just passes, but is no better than guessing one value for all. The 16 free-energy barriers to a first reaction on metals were 26% off, mostly too low, which misses (rev-vdW-DF2 was 26% off, mostly too low, and misses). The 14 free-energy barriers to a layer's decomposition on metals were 51% off, mostly too high, which misses, and is no better than guessing one value for all (rev-vdW-DF2 was 50% off, and misses). The worst was four times too high, in a perfect layer that left its fragments no free site, and 3 more layers gave no value. The 10 chances that a precursor reacts at a collision were 4.2 decades off, too high in 8, which misses, and is no better than guessing one value for all (rev-vdW-DF2 was 4.0 decades off, too high in 8, and misses). About half of those references are our estimates from the dose that saturates a face, whereas the calculation is for its best site. The 12 chances that H₂ or CH₄ reacts at a collision with a metal were 1.6 decades off, too high in 12, which passes (rev-vdW-DF2 was 1.0 decades off, too high in 10, and passes). The 43 full layers' densities were 27% off, which misses. On metals the outcome was right for 42 of 43 molecules that react on heating, and 18 of 27 that leave whole, which misses. Another 5 of its slowest cases hadn't ended. No rate was checked for a precursor of Mo, Ru or Hf, on a native oxide, or for any precursor on a layer.", "definitions": "Energies are electronic ones, in eV, with no zero-point term. A binding energy, a top and a reaction energy count from the surface and the molecule apart, and are negative where they lie lower. A reaction's top is its highest saddle, or what stands in for one, and its products may lie higher still. Its barrier is that top above the whole molecule's bound state, as it's given. No barrier was searched between that state and the gas or a path's start, so the desorption barrier is taken as the binding's size. A reaction's values are those of the site where its path was followed, and its product may lie lower at another. A table of the fastest reaction's rates takes each method's own fastest at each temperature. But on a layer each reaction's way in from the gas was followed too, and gives the top where it's the harder step. A layer's loss counts from the intact layer, with any co-reactant apart. It's that of one of the better-held molecules, so a weaker one may go sooner, and the last ones later. A method that has no value for it is given r²SCAN+rVV10's in the fates. Those and the uptakes are a freshly dosed layer's, before any co-reactant. A star marks what is bound to the surface, and ·H a molecule or ligand that has taken up a hydrogen.", "rates": {"about": "Rates are by transition-state theory, from each named method's energies on r²SCAN+rVV10's structures, with a value for each temperature. The spread is the range of the methods' logarithms. rev-vdW-DF2 and optB88-vdW are close kin, so their agreement shows little. Gases are ideal, with their translation, rigid rotation, symmetry number and spin. Calculated vibrations are r²SCAN+rVV10's harmonic ones, of the whole molecule and of the surface's light atoms that it engages. A small imaginary one counts as real, and any under 50 cm⁻¹ is raised to that. Estimated vibrations come from a rule of ours, which turns a gas's rigid motions into soft vibrations and is fitted to calculated ones, so their prefactors are only typical ones. On 919 calculated states, most of them outside that fit, it misses the free energy's thermal part by 12% on average (about 13-fold in a rate at 280 °C), and by far more with bulky ligands, so it's shifted to match a like calculated state where there is one. For a bulky precursor that is bonded or reacting on an insulator's layer, that shift instead comes from fits of ours to how tightly its structure is held, made on about 4,000 calculated states. With each face left out in turn, they miss those states' thermal part by 5% on average (about threefold in a rate at 250 °C). They're less sure in the most crowded states, and at a top that is no saddle. On a conductor's layer the same fits are used, and are less sure, since they were made on insulators. They're corrected there by half of their mean miss on the clean face, for that precursor or else for others. Every site is taken to cover 0.2 nm², to match the calculated one, to ignore its neighbours and to trap each molecule that strikes it while it's empty. Desorption follows from that by detailed balance. “At once” marks a constant over kT/h, about 10¹³ s⁻¹, where this theory fails and no spread is given. A reaction's rate is how fast an unreacted site is converted for good, if that were its only reaction. A product can fall back until its by-product leaves, or until a further step uses it up, which is assumed to take a second. Only the time that a site spends unreacted is counted, so a rate can exceed that step's. A layer's group that leaves as a molecule counts as lost only once it's in the gas. An H atom that splits off an arriving molecule on a metal is assumed not to return. The rate includes the wait for a molecule, so it can't exceed the collisions, and methods that all reach that limit may still differ on the barrier. Tunnelling, other conformers and a weakly bound molecule's free gliding are left out, so the spread isn't the whole error. These are single steps on an ideal face, and not rates of growth.", "celsius": [150, 250, 350], "pressures_Pa": {"precursor": 10, "inhibitor": 100, "co-reactant": 100}}, "surfaces": {"Ru(0001)": {"is": "bare Ru(0001)", "work_function_eV": {"r²SCAN+rVV10": 5.15}}, "HfO₂": {"is": "amorphous HfO₂ with 6.7 OH per nm²", "note": "This is one patch of 1.2 nm² of one glass, whose sites differ from each other and from other patches'.", "slab's_band_edges_from_the_vacuum_eV": {"r²SCAN+rVV10": {"highest_filled": -5.69, "lowest_empty": -1.4}, "HSE06-D3(BJ)": {"highest_filled": -6.39, "lowest_empty": -1.07}}}}, "precursor_on_the_clean_surfaces": {"Ru(0001)": {"doubts": ["Some of these results are doubtful; see the notes after them."], "whole_molecule": {"held_by": "3 bonds between its Hf and the face's Ru and 3 bonds between its N and the face's Ru", "shortest_distances_Å": {"its Hf to the face's Ru": 2.85, "its N to the face's Ru": 2.22}, "its_most_stretched_bond": "Hf–N, by 5%", "bader_charge_of_the_bound_molecule_e": 0.01, "binding_energy_eV": {"r²SCAN+rVV10": -4.0, "rev-vdW-DF2": -3.24, "optB88-vdW": -3.21, "spread": "0.79 eV (20%)"}, "vibrations": "calculated", "desorption": {"log10_rate_constant_per_second": {"r²SCAN+rVV10": [-23.9, -14.8, -8.6], "rev-vdW-DF2": [-14.8, -7.4, -2.5], "optB88-vdW": [-14.5, -7.2, -2.3], "spread": [9.4, 7.6, 6.3]}}}, "fastest_reaction_by_r²SCAN+rVV10_at_250_C": {"equation": "Hf(NMe₂)₄ → C₈H₂₃HfN₄* + H*, by C–H scission", "doubts": ["Some of these results are doubtful; see the notes after them."], "sort": "scission of one of its C–H bonds", "lengths_at_its_top_Å": {"C–H, parting": 1.52}, "bader_charge_of_the_gas's_atoms_at_its_end_e": -0.48, "reaction_energy_eV": {"r²SCAN+rVV10": -4.51, "rev-vdW-DF2": -3.7, "optB88-vdW": -3.55, "spread": "0.96 eV (21%)"}, "vibrations": "calculated", "notes_on_the_results": {"doubts": ["On its path the molecule comes near its periodic image, so the values include that contact."]}}, "other_reactions": [{"equation": "Hf(NMe₂)₄ → Hf(NMe₂)₃* + NMe₂*", "doubts": ["Some of these results are doubtful; see the notes after them."], "r²SCAN+rVV10": {"reaction_energy_eV": -3.94}, "notes_on_the_results": {"doubts": ["At 250 °C its product mostly falls back.", "On its path the molecule comes near its periodic image, so the values include that contact."]}}], "notes_on_the_results": {"doubts": ["The bound molecule comes within 2.8 Å of its periodic image, so its energy includes that contact."]}}, "HfO₂": {"cell": "1.19 nm², 105 atoms before the gas, 1×1 k-points and 540 eV", "doubts": ["Some of these results are doubtful; see the notes after them."], "whole_molecule": {"held_by": "1 bond between its Hf and the face's O, 1 bond between its N and the face's Hf and 1 hydrogen bond between its N and the face's H", "shortest_distances_Å": {"its Hf to the face's O": 2.13, "its N to the face's Hf": 2.33, "its N to the face's H": 1.88}, "its_most_stretched_bond": "Hf–N, by 11%", "bader_charge_of_the_bound_molecule_e": 0.07, "binding_energy_eV": {"r²SCAN+rVV10": -2.19, "rev-vdW-DF2": -1.83, "optB88-vdW": -2.14, "HSE06-D3(BJ)": -2.18, "ωB97M-V": -2.24, "spread": "0.41 eV (19%)"}, "vibrations": "calculated", "desorption": {"log10_rate_constant_per_second": {"r²SCAN+rVV10": [-2.5, 2.2, 5.5], "rev-vdW-DF2": [1.7, 5.7, 8.3], "optB88-vdW": [-1.9, 2.7, 5.9], "HSE06-D3(BJ)": [-2.4, 2.3, 5.5], "ωB97M-V": [-3.2, 1.7, 5.0], "spread": [4.9, 4.0, 3.3]}}}, "fastest_reaction_by_r²SCAN+rVV10_at_250_C": {"equation": "O–H* + Hf(NMe₂)₄ → O–Hf(NMe₂)₃* + HNMe₂", "doubts": ["Some of these results are doubtful; see the notes after them."], "sort": "exchange of its NMe₂ with the face's O–H", "lengths_at_its_top_Å": {"O–H, parting": 1.1, "H–N, forming": 1.5, "Hf–O, forming": 2.56}, "desorption_barrier_of_the_by_product_eV": {"r²SCAN+rVV10": 1.08, "rev-vdW-DF2": 0.94, "optB88-vdW": 1.08, "HSE06-D3(BJ)": 0.92, "ωB97M-V": 1.17, "spread": "0.25 eV (23%)"}, "vibrations": "calculated and estimated", "notes_on_the_results": {"doubts": ["Another proposed path, which might be lower, came to nothing in DFT."]}}, "other_reactions": [{"equation": "Hf(NMe₂)₄ → HfC₈H₂₄N₄(H)*, with what it took from the face in brackets", "no_result": "DFT followed it, but its top, its product or its rate was unsound, so its values are left out. As calculated it wasn't clearly faster than those that are given, though it might be."}, {"equation": "Hf(NMe₂)₄ → Hf(NMe₂)₃* + NMe₂*", "no_result": "DFT followed it, but its top, its product or its rate was unsound, so its values are left out. As calculated it wasn't clearly faster than those that are given, though it might be."}], "notes_on_the_results": {"doubts": ["The face has rearranged under the bound molecule, in that 1 of its Hf–O bonds parted. The binding includes that, and no barrier to it was searched for."]}}}, "inhibitor_on_the_clean_surfaces": {"Ru(0001)": {"whole_molecule": {"held_by": "2 bonds between its O and the face's Ru", "shortest_distances_Å": {"its O to the face's Ru": 2.26}, "bader_charge_of_the_bound_molecule_e": -0.05, "binding_energy_eV": {"r²SCAN+rVV10": -1.86, "rev-vdW-DF2": -1.43, "optB88-vdW": -1.58, "spread": "0.43 eV (23%)"}, "vibrations": "calculated", "desorption": {"log10_prefactor_per_second_at_250_C": 20.2, "log10_rate_constant_per_second": {"r²SCAN+rVV10": [-1.2, 2.9, 5.6], "rev-vdW-DF2": [3.9, 7.0, 9.1], "optB88-vdW": [2.1, 5.6, 7.9], "spread": [5.1, 4.1, 3.5]}}}, "fastest_reaction_by_r²SCAN+rVV10_at_250_C": {"equation": "Si(nPr)(OMe)₃ → C₆H₁₅O₃Si* + H*, by C–H scission", "doubts": ["Some of these results are doubtful; see the notes after them."], "sort": "scission of one of its C–H bonds", "lengths_at_its_top_Å": {"C–H, parting": 1.5}, "bader_charge_of_the_gas's_atoms_at_its_end_e": -0.64, "reaction_energy_eV": {"r²SCAN+rVV10": -2.33, "rev-vdW-DF2": -1.81, "optB88-vdW": -1.79, "spread": "0.54 eV (23%)"}, "vibrations": "calculated and estimated", "log10_prefactor_per_second_at_250_C": 11.0, "notes_on_the_results": {"doubts": ["By r²SCAN+rVV10 at 250 °C its H could return within a second, so its rate holds only if that H is carried off.", "Its reaction energy is that of a lower form of the product, to which no way was calculated."]}}, "other_reactions": [{"equation": "Si(nPr)(OMe)₃ → Si(nPr)(OMe)₂* + OMe*", "doubts": ["Some of these results are doubtful; see the notes after them."], "r²SCAN+rVV10": {"reaction_energy_eV": -2.34}, "notes_on_the_results": {"doubts": ["At 250 °C its product mostly falls back.", "Its reaction energy is that of a lower form of the product, to which no way was calculated."]}}]}, "HfO₂": {"cell": "1.19 nm², 105 atoms before the gas, 1×1 k-points and 540 eV", "whole_molecule": {"held_by": "1 bond between its O and the face's Hf and 1 hydrogen bond between its O and the face's H", "shortest_distances_Å": {"its O to the face's Hf": 2.37, "its O to the face's H": 1.99}, "bader_charge_of_the_bound_molecule_e": 0.01, "binding_energy_eV": {"r²SCAN+rVV10": -1.54, "rev-vdW-DF2": -1.2, "optB88-vdW": -1.58, "HSE06-D3(BJ)": -1.63, "ωB97M-V": -1.67, "spread": "0.47 eV (31%)"}, "vibrations": "calculated", "desorption": {"log10_prefactor_per_second_at_250_C": 20.7, "log10_rate_constant_per_second": {"r²SCAN+rVV10": [3.7, 7.0, 9.2], "rev-vdW-DF2": [7.8, 10.3, 12.0], "optB88-vdW": [3.3, 6.7, 8.9], "HSE06-D3(BJ)": [2.7, 6.2, 8.5], "ωB97M-V": [2.2, 5.7, 8.1], "spread": [5.6, 4.6, 3.9]}}}, "fastest_reaction_by_r²SCAN+rVV10_at_250_C": {"equation": "O–H* + Si(nPr)(OMe)₃ → O–Si(nPr)(OMe)₂* + MeOH", "sort": "exchange of its OMe with the face's O–H", "lengths_at_its_top_Å": {"O–H, parting": 1.24, "Si–O, parting": 1.88, "H–O, forming": 1.19, "Si–O, forming": 1.64}, "reaction_energy_with_the_by_product_in_the_gas_eV": {"r²SCAN+rVV10": -0.8, "rev-vdW-DF2": -0.69, "optB88-vdW": -0.84, "HSE06-D3(BJ)": -0.94, "ωB97M-V": -0.83, "spread": "0.25 eV (31%)"}, "the_same_with_the_product_settled_to_a_lower_form_which_the_rates_do_not_use_eV": {"r²SCAN+rVV10": -1.09, "rev-vdW-DF2": -0.87, "optB88-vdW": -1.13, "HSE06-D3(BJ)": -1.22, "ωB97M-V": -1.2, "spread": "0.35 eV (32%)"}, "desorption_barrier_of_the_by_product_eV": {"r²SCAN+rVV10": 1.14, "rev-vdW-DF2": 1.02, "optB88-vdW": 1.12, "HSE06-D3(BJ)": 1.05, "ωB97M-V": 1.12, "spread": "0.12 eV (11%)"}, "vibrations": "calculated", "log10_prefactor_per_second_at_250_C": 10.9}, "other_reactions": [{"equation": "Si(nPr)(OMe)₃ → Si(nPr)(OMe)₂* + OMe*, with further changes of bonds", "r²SCAN+rVV10": {"reaction_energy_eV": -1.93}, "notes_on_the_results": {"doubts": ["At 250 °C its product mostly falls back.", "Bonds other than its own changed too, and the energies include that.", "A path with a saddle 0.19 eV lower was passed over, for its poorer product or its other stages."]}}]}}, "inhibitor_layers": {"Ru(0001)": {"form": "a layer of SiC₆H₁₅O₃ from Si(nPr)(OMe)₃, held by C–Ru and O–Ru bonds (Si(nPr)(OMe)₃ → SiC₆H₁₅O₃* + ½ H₂)", "molecules_in_the_cell": 3, "molecules_per_nm2": 1.9, "height_Å": 6.3, "bonds_to_the_face": {"C–Ru": {"for_each_molecule": 1.0, "mean_Å": 2.18}, "O–Ru": {"for_each_molecule": 2.0, "mean_Å": 2.29}}, "share_of_the_face_hidden_from_above": 0.91, "widest_opening_from_above_Å": 1.5, "widest_opening_with_one_missing_Å": 5.5, "energy_of_adding_the_first_eV": {"r²SCAN+rVV10": -1.76, "rev-vdW-DF2": -1.34, "optB88-vdW": -1.39, "spread": "0.42 eV (24%)"}, "loss_by_heat": {"equation": "C₆H₁₅O₃Si* → C₆H₁₄O₃Si + H*", "doubts": ["Some of these results are doubtful; see the notes after them."], "note": "In r²SCAN+rVV10 its top is crossed far faster than this, and the rate is set by the escape of what leaves.", "reaction_energy_with_the_by_product_adsorbed_eV": {"r²SCAN+rVV10": -0.1, "rev-vdW-DF2": -0.06, "optB88-vdW": 0.03, "spread": "0.13 eV (130%)"}, "reaction_energy_with_the_by_product_in_the_gas_eV": {"r²SCAN+rVV10": 2.07, "rev-vdW-DF2": 1.68, "optB88-vdW": 1.92, "spread": "0.39 eV (19%)"}, "vibrations": "calculated", "log10_rate_per_molecule_per_second": {"r²SCAN+rVV10": [-3.8, 1.1, 4.4], "rev-vdW-DF2": [1.3, 5.2, 7.8], "optB88-vdW": [-0.5, 3.7, 6.5], "spread": [5.1, 4.1, 3.4]}, "notes_on_the_results": {"doubts": ["The layer is crowded, in that its weakest molecule gains 0.7 eV less than a lone one in r²SCAN+rVV10. Any one molecule's loss can relieve that, so a fast loss may only thin the layer.", "Its molecules also rest on the face by a fully bonded N, O or S. Scissions at that atom weren't searched, so the layer may go far sooner than this."]}}, "loss_by_H₂O": {"equation": "C₆H₁₅O₃Si* + H₂O → Si(nPr)(OMe)₃ + OH*", "doubts": ["Some of these results are doubtful; see the notes after them."], "reaction_energy_with_the_by_product_in_the_gas_eV": {"r²SCAN+rVV10": 0.65, "rev-vdW-DF2": 0.42, "optB88-vdW": 0.59, "spread": "0.23 eV (35%)"}, "vibrations": "calculated", "log10_rate_per_molecule_per_second": {"r²SCAN+rVV10": [-4.7, -3.5, -2.8], "rev-vdW-DF2": [-6.5, -5.0, -4.0], "optB88-vdW": [-6.3, -4.9, -3.9], "spread": [1.8, 1.5, 1.2]}, "notes_on_the_results": {"doubts": ["The layer is crowded, in that its weakest molecule gains 0.7 eV less than a lone one in r²SCAN+rVV10. Any one molecule's loss can relieve that, so a fast loss may only thin the layer."]}}}, "HfO₂": {"form": "a layer of SiC₅H₁₃O₂ from Si(nPr)(OMe)₃, held by Si–O bonds, in place of some of the face's H (Si(nPr)(OMe)₃ + H* → SiC₅H₁₃O₂* + CH₄O)", "molecules_in_the_cell": 3, "molecules_per_nm2": 2.5, "height_Å": 4.5, "bonds_to_the_face": {"Si–O": {"for_each_molecule": 1.0, "mean_Å": 1.61}, "O–Hf": {"for_each_molecule": 0.7, "mean_Å": 2.52}}, "hydrogen_bonds": {"the face's O–H to its O": {"for_each_molecule": 0.7, "mean_Å": 1.82}}, "share_of_the_face_hidden_from_above": 0.96, "widest_opening_from_above_Å": 1.4, "widest_opening_with_one_missing_Å": 4.1, "face's_protons_left_in_the_cell": {"O–H": 5}, "energy_of_adding_the_first_eV": {"r²SCAN+rVV10": -1.0, "rev-vdW-DF2": -0.85, "optB88-vdW": -1.1, "HSE06-D3(BJ)": -1.19, "ωB97M-V": -1.07, "spread": "0.34 eV (34%)"}, "loss_by_heat": {"equation": "C₅H₁₃O₃Si* + H* → C₅H₁₄O₃Si", "doubts": ["Some of these results are doubtful; see the notes after them."], "note": "In r²SCAN+rVV10 its top is crossed far faster than this, and the rate is set by the escape of what leaves.", "reaction_energy_with_the_by_product_adsorbed_eV": {"r²SCAN+rVV10": 1.12, "rev-vdW-DF2": 0.99, "optB88-vdW": 1.06, "HSE06-D3(BJ)": 1.07, "ωB97M-V": 1.21, "spread": "0.22 eV (20%)"}, "reaction_energy_with_the_by_product_in_the_gas_eV": {"r²SCAN+rVV10": 2.25, "rev-vdW-DF2": 1.91, "optB88-vdW": 2.3, "HSE06-D3(BJ)": 2.2, "ωB97M-V": 2.36, "spread": "0.45 eV (20%)"}, "vibrations": "calculated", "log10_rate_per_molecule_per_second": {"r²SCAN+rVV10": [-3.9, 1.1, 4.4], "rev-vdW-DF2": [0.2, 4.3, 6.5], "optB88-vdW": [-4.5, 0.5, 3.9], "HSE06-D3(BJ)": [-3.2, 1.6, 4.8], "ωB97M-V": [-5.2, 0.0, 3.4], "spread": [5.4, 4.3, 3.1]}, "notes_on_the_results": {"doubts": ["A stretch of its way has no located saddle, and a higher one may lie there.", "The layer is crowded, in that its weakest molecule gains 0.5 eV less than a lone one in r²SCAN+rVV10. Any one molecule's loss can relieve that, so a fast loss may only thin the layer."]}}, "loss_by_H₂O": {"equation": "C₅H₁₃O₃Si* + H₂O → C₅H₁₄O₃Si + OH*", "doubts": ["Some of these results are doubtful; see the notes after them."], "reaction_energy_with_the_by_product_in_the_gas_eV": {"r²SCAN+rVV10": 0.92, "rev-vdW-DF2": 0.76, "optB88-vdW": 1.06, "HSE06-D3(BJ)": 0.99, "ωB97M-V": 1.02, "spread": "0.30 eV (33%)"}, "vibrations": "calculated", "log10_rate_per_molecule_per_second": {"r²SCAN+rVV10": [-0.5, -0.1, 0.2], "rev-vdW-DF2": [-1.5, -0.9, -0.6], "optB88-vdW": [-1.6, -0.5, -0.2], "HSE06-D3(BJ)": [-1.9, -1.3, -0.9], "ωB97M-V": [-1.8, -1.2, -0.7], "spread": [1.4, 1.2, 1.1]}, "notes_on_the_results": {"doubts": ["The layer is crowded, in that its weakest molecule gains 0.5 eV less than a lone one in r²SCAN+rVV10. Any one molecule's loss can relieve that, so a fast loss may only thin the layer."]}}}}, "precursor_on_a_full_layer": {"Ru(0001)": {"note": "These take the layer as given, though r²SCAN+rVV10 doesn't show it to stay at 250 or 350 °C.", "cell": "1.57 nm², with 175 atoms in the slab and its layer, 2×2 k-points and a cutoff of 540 eV", "whole_molecule": {"held_by": "no bond or hydrogen bond, going by distances", "shortest_distances_Å": {"its N to an inhibitor's H": 2.61}, "height_of_its_Hf_above_the_undisturbed_layer's_highest_heavy_atom_Å": 2.2, "bader_charge_of_the_bound_molecule_e": 0.01, "binding_energy_eV": {"r²SCAN+rVV10": -0.79, "rev-vdW-DF2": -0.64, "optB88-vdW": -0.96, "spread": "0.32 eV (41%)"}, "vibrations": "estimated", "desorption": {"log10_prefactor_per_second_at_250_C": 19.1, "log10_rate_constant_per_second": {"r²SCAN+rVV10": [11.0, 12.6, "at once"], "rev-vdW-DF2": [12.8, "at once", "at once"], "optB88-vdW": [9.0, 11.0, 12.2], "spread": [3.8, null, null]}}}, "fastest_reaction_by_r²SCAN+rVV10_at_250_C": {"equation": "Hf(NMe₂)₄ → C₈H₂₃HfN₄* + H*, by C–H scission", "doubts": ["Some of these results are doubtful; see the notes after them."], "sort": "scission of one of its C–H bonds", "lengths_at_its_top_Å": {"C–H, parting": 1.68}, "reaction_energy_eV": {"r²SCAN+rVV10": -0.04, "rev-vdW-DF2": 0.23, "optB88-vdW": -0.15, "spread": "0.38 eV"}, "vibrations": "estimated", "log10_prefactor_per_second_at_250_C": 10.2, "notes_on_the_results": {"doubts": ["By r²SCAN+rVV10 at 250 °C its H could return within a second, so its rate holds only if that H is carried off."]}}, "other_reactions": [{"equation": "[C₆H₁₅O₃Si]* + Hf(NMe₂)₄ → NMe₂* + [C₆H₁₅O₃Si]Hf(NMe₂)₃*, where the inhibitor's group is in square brackets", "doubts": ["Some of these results are doubtful; see the notes after them."], "r²SCAN+rVV10": {"reaction_energy_eV": 0.04}, "notes_on_the_results": {"doubts": ["At 250 °C its product mostly falls back.", "Its saddle wasn't followed down to the reactants and the products."]}}]}, "HfO₂": {"note": "These take the layer as given, though r²SCAN+rVV10 doesn't show it to stay at 250 or 350 °C.", "cell": "1.19 nm², with 165 atoms in the slab and its layer, 1×1 k-points and a cutoff of 540 eV", "not_searched": ["The clean face's reaction Hf(NMe₂)₄ → Hf(NMe₂)₃* + NMe₂* wasn't searched here."], "whole_molecule": {"held_by": "no bond or hydrogen bond, going by distances", "shortest_distances_Å": {"its Hf to an inhibitor's H": 3.48}, "height_of_its_Hf_above_the_undisturbed_layer's_highest_heavy_atom_Å": 2.2, "bader_charge_of_the_bound_molecule_e": 0.01, "binding_energy_eV": {"r²SCAN+rVV10": -0.69, "rev-vdW-DF2": -0.58, "optB88-vdW": -0.91, "HSE06-D3(BJ)": -0.7, "ωB97M-V": -0.78, "spread": "0.33 eV (48%)"}, "vibrations": "estimated", "desorption": {"log10_rate_constant_per_second": {"r²SCAN+rVV10": [12.2, "at once", "at once"], "rev-vdW-DF2": ["at once", "at once", "at once"], "optB88-vdW": [9.5, 11.4, 12.6], "HSE06-D3(BJ)": [12.1, "at once", "at once"], "ωB97M-V": [11.1, 12.6, "at once"]}}}, "fastest_reaction_by_r²SCAN+rVV10_at_250_C": {"equation": "Hf(NMe₂)₄ → HfC₈H₂₄N₄(H)*, with what it took from the face in brackets", "doubts": ["Some of these results are doubtful; see the notes after them."], "sort": "a reaction in which the face's O–H bond parts", "lengths_at_its_top_Å": {"O–H, parting": 1.23, "N–H, forming": 1.33}, "reaction_energy_eV": {"r²SCAN+rVV10": -0.09, "rev-vdW-DF2": 0.19, "optB88-vdW": -0.28, "HSE06-D3(BJ)": 0.15, "ωB97M-V": -0.33, "spread": "0.52 eV"}, "vibrations": "estimated", "log10_prefactor_per_second_at_250_C": 8.8, "notes_on_the_results": {"doubts": ["By r²SCAN+rVV10 at 250 °C its product mostly falls back, so its rate rests on the assumed further step, and would be higher if that is quicker.", "Its saddle wasn't followed down to the reactants and the products.", "Other bonds changed too, or an inhibitor was pushed up, and the energies include that."]}}, "other_reactions": [{"equation": "O–H* + Hf(NMe₂)₄ → O–Hf(NMe₂)₃* + HNMe₂", "doubts": ["Some of these results are doubtful; see the notes after them."], "r²SCAN+rVV10": {"reaction_energy_with_the_by_product_in_the_gas_eV": 0.44}, "notes_on_the_results": {"doubts": ["Its saddle wasn't followed down to the reactants and the products.", "Other bonds changed too, or an inhibitor was pushed up, and the energies include that."]}}]}}, "precursor_on_a_layer_with_one_molecule_missing": {"Ru(0001)": {"note": "These take the layer as given, though r²SCAN+rVV10 doesn't show it to stay at 250 or 350 °C.", "cell": "1.57 nm², with 150 atoms in the slab and its layer, 2×2 k-points and a cutoff of 540 eV", "not_searched": ["No further reaction was searched, since in the learned potential the precursor reacts freely with the face itself."], "whole_molecule": {"held_by": "bonding of its Hf to the face's Ru and bonding of its N to the face's Ru", "shortest_distances_Å": {"its N to the face's Ru": 2.2, "its Hf to the face's Ru": 2.94}, "height_of_its_Hf_above_the_undisturbed_layer's_highest_heavy_atom_Å": -2.5, "bader_charge_of_the_bound_molecule_e": -0.01, "binding_energy_eV": {"r²SCAN+rVV10": -2.05, "rev-vdW-DF2": -1.42, "optB88-vdW": -1.62, "spread": "0.63 eV (31%)"}, "vibrations": "estimated", "desorption": {"log10_prefactor_per_second_at_250_C": 24.7, "log10_rate_constant_per_second": {"r²SCAN+rVV10": [0.4, 5.1, 8.2], "rev-vdW-DF2": [8.0, 11.2, "at once"], "optB88-vdW": [5.6, 9.3, 11.7], "spread": [7.6, 6.1, null]}}}, "fastest_reaction_by_r²SCAN+rVV10_at_250_C": {"equation": "Hf(NMe₂)₄ → C₈H₂₃HfN₄* + H*, by C–H scission", "doubts": ["Some of these results are doubtful; see the notes after them."], "sort": "scission of one of its C–H bonds", "lengths_at_its_top_Å": {"C–H, parting": 1.48}, "reaction_energy_eV": {"r²SCAN+rVV10": -2.55, "rev-vdW-DF2": -1.93, "optB88-vdW": -2.06, "spread": "0.62 eV (24%)"}, "vibrations": "estimated", "log10_prefactor_per_second_at_250_C": 13.4, "notes_on_the_results": {"doubts": ["Its saddle wasn't followed down to the reactants and the products."]}}}}, "comparison": {"about": "These are calculated steps on ideal slabs, and no forecast of whether or where a film grows, even where the methods agree. A rule that we built on such steps called 22 of 50 published cases of selective deposition rightly (44%), where always saying “no selectivity” gets 25. What follows comes from the same states as the rates above. The precursor's uptake is how often an empty site gains it for at least a second. Where the bound molecule stays that long, every collision is assumed to count, less any that a calculated saddle before that state turns back. Otherwise it's the collisions times the chance of its likeliest reaction that leaves its central atom there. It has a range where a product can fall back or carry that atom off, or where the whole molecule, if it ignored its neighbours, would fill most sites but leaves within a second, as the further step that uses that state up takes a second or no time. Where r²SCAN+rVV10 has a by-product leave within that second, its calculated exit is the further step, and gives no range. By our own criterion the inhibitor stays where a lone molecule takes the layer's form within 100 s at 100 Pa, and then can't return to the gas within a second. A form that loses an H to a metal, or an acidic one to a bare metallic nitride's N or a metal's adsorbed O (whose hop to the metal is assumed), stays instead unless it's over 0.2 eV uphill in free energy, with that H adsorbed or gone as H₂ at 0.1 Pa, and always where we lack the H's energy. The layer is then taken to be complete, unless heat removes one of its molecules, or takes one over the top of a scission on a metal (other than a β hydrogen's), within a second, which may only thin it, and the precursor then has no rate. Nor has it where a form that wouldn't last crosses such a top, or loses one of two fragments other than H, sooner than it returns to the gas. Otherwise, where no form stays the surface is taken to be clean, though a few molecules may still break there, and where only another form does, whose layer wasn't calculated, the precursor has no rate. A layer is full by our own cut-off on what a further molecule gains, and a missing molecule's site is as it was before the inhibitor came. Further bonds, cross-links and reactions of a molecule's leftover ligands are left out, and only a few sorts of loss were searched. A form that has given off a by-product is assumed not to return, though on a hydroxylated oxide it might, by taking a neighbouring OH's proton.", "the_inhibitor's_fate": {"Ru(0001)": {"note": "These leave out a possible way of decomposing, which wasn't searched.", "r²SCAN+rVV10": ["stays but loses a further H", "thins or decomposes", "thins or decomposes"], "rev-vdW-DF2": ["thins or decomposes", "thins or decomposes", "thins or decomposes"], "optB88-vdW": ["stays but loses a further H", "thins or decomposes", "thins or decomposes"]}, "HfO₂": {"r²SCAN+rVV10": ["stays", "thins or decomposes", "thins or decomposes"], "rev-vdW-DF2": ["thins or decomposes", "thins or decomposes", "thins or decomposes"], "optB88-vdW": ["stays", "thins or decomposes", "thins or decomposes"], "HSE06-D3(BJ)": ["stays", "thins or decomposes", "thins or decomposes"], "ωB97M-V": ["stays", "stays", "thins or decomposes"]}}, "log10_of_the_precursor's_uptake_on_Ru(0001)_over_that_on_HfO₂": {"without the inhibitor": {"r²SCAN+rVV10": [0.0, 0.0, 0.0], "rev-vdW-DF2": [0.0, 0.0, 0.2], "optB88-vdW": [0.0, 0.0, 0.0], "spread": [0.0, 0.0, 0.2]}}, "at_250_C": {"the inhibitor": "By r²SCAN+rVV10, on Ru(0001) the inhibitor thins or decomposes, and on HfO₂ it thins or decomposes. On Ru(0001) heat removes a better-held molecule of the layer in about 10^-1 s (C₆H₁₅O₃Si* → C₆H₁₄O₃Si + H*, +2.1 eV), which may only thin it, as it's crowded. What that leaves can differ from the calculated gap. On HfO₂ heat removes a better-held molecule of the layer in very roughly 10^-1 s (C₅H₁₃O₃Si* + H* → C₅H₁₄O₃Si, +2.2 eV), which may only thin it, as it's crowded. What that leaves can differ from the calculated gap. On HfO₂ H₂O removes a better-held molecule of the layer in about 10^0 s (C₅H₁₃O₃Si* + H₂O → C₅H₁₄O₃Si + OH*, +0.9 eV), which may only thin it, as it's crowded. What that leaves can differ from the calculated gap. By ωB97M-V, on HfO₂ it stays.", "without the inhibitor": "By r²SCAN+rVV10, on Ru(0001) the precursor binds by 4.0 eV and stays, and is assumed to be taken up at every collision, which is an upper limit, as any barrier on its way in is left out. On HfO₂ the precursor is taken up by reacting (O–H* + Hf(NMe₂)₄ → O–Hf(NMe₂)₃* + HNMe₂), at about 10^4 s⁻¹. Its calculated uptake is within tenfold on the two by all 3 methods. It's over 1 s⁻¹ on both by all 3 methods."}}}